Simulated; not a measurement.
{"formula": "C4H6Cl2N2OV", "space_group": "P-1", "property": "electric field gradients and quadrupole couplings", "method": {"name": "r²SCAN+rVV10", "program": "dft", "known_error": "In our tests on 74 crystals, none a known magnet or with a U, 83 quadrupole couplings lay typically 10% from the measured ones, but small ones can be far off, and in four salts with nearly degenerate d orbitals Fe's Mössbauer splittings were mostly 1.6 to 3 times too large."}, "notes": ["The gradients are for atoms at rest. Vzz is the tensor's principal value of largest size. A coupling is the size of eQVzz/h, for the isotope's tabulated quadrupole moment Q (Stone, IAEA, INDC(NDS)-0833, 2021). A site's number counts its element's sites in the structure's order.", "The gradients are those of the magnetic state, whose order, uneven filling of the orbitals or slight distortion can give a site a gradient or an asymmetry that the structure's symmetry forbids. Where it makes a site's atoms differ, the largest is given. An NQR line leaves out the hyperfine field of that order, which would split it.", "Our tests had no ²H, and no ¹⁴N in a molecule. Where water or a CH₃, NH₃ or NH₄ group turns, a measured coupling is an average, and can be far smaller.", "The remaining notes are on the crystal's structure and ground state.", "Without a U, the gap in r²SCAN+rVV10 of a compound with moments on an open d shell can be several times too narrow.", "r²SCAN+rVV10 can choose the wrong magnetic order, or give one to a crystal that really has none."], "caution": "The crystal's structure or ground state is in some doubt; see the notes after the results.", "values": {"sites": {"V": {"Vzz_1e21_V_per_m2": -3.05, "asymmetry": 0.71, "isotope": "51V", "quadrupole_coupling_size_MHz": 3.84, "highest_NQR_line_MHz": 0.779}, "C1": {"Vzz_1e21_V_per_m2": -4.17, "asymmetry": 0.1}, "C2": {"Vzz_1e21_V_per_m2": 2.34, "asymmetry": 0.12}, "C3": {"Vzz_1e21_V_per_m2": -4.12, "asymmetry": 0.12}, "C4": {"Vzz_1e21_V_per_m2": 2.33, "asymmetry": 0.14}, "O": {"Vzz_1e21_V_per_m2": -3.71, "asymmetry": 0.52, "isotope": "17O", "quadrupole_coupling_size_MHz": 2.3, "highest_NQR_line_MHz": 0.657}, "N1": {"Vzz_1e21_V_per_m2": -4.67, "asymmetry": 0.09, "isotope": "14N", "quadrupole_coupling_size_MHz": 2.31, "highest_NQR_line_MHz": 1.79}, "N2": {"Vzz_1e21_V_per_m2": -4.71, "asymmetry": 0.16, "isotope": "14N", "quadrupole_coupling_size_MHz": 2.33, "highest_NQR_line_MHz": 1.84}, "H1": {"Vzz_1e21_V_per_m2": 2.7, "asymmetry": 0.05, "isotope": "2H", "quadrupole_coupling_size_MHz": 0.186, "highest_NQR_line_MHz": 0.142}, "H2": {"Vzz_1e21_V_per_m2": 2.67, "asymmetry": 0.04, "isotope": "2H", "quadrupole_coupling_size_MHz": 0.185, "highest_NQR_line_MHz": 0.14}, "H3": {"Vzz_1e21_V_per_m2": 2.62, "asymmetry": 0.05, "isotope": "2H", "quadrupole_coupling_size_MHz": 0.181, "highest_NQR_line_MHz": 0.138}, "H4": {"Vzz_1e21_V_per_m2": 2.79, "asymmetry": 0.06, "isotope": "2H", "quadrupole_coupling_size_MHz": 0.193, "highest_NQR_line_MHz": 0.147}, "H5": {"Vzz_1e21_V_per_m2": 2.69, "asymmetry": 0.03, "isotope": "2H", "quadrupole_coupling_size_MHz": 0.186, "highest_NQR_line_MHz": 0.141}, "H6": {"Vzz_1e21_V_per_m2": 2.7, "asymmetry": 0.03, "isotope": "2H", "quadrupole_coupling_size_MHz": 0.187, "highest_NQR_line_MHz": 0.141}, "Cl1": {"Vzz_1e21_V_per_m2": 11.2, "asymmetry": 0.09, "Vzz_axis": "along its bonds to H and V", "isotope": "35Cl", "quadrupole_coupling_size_MHz": 22.1, "highest_NQR_line_MHz": 11.1}, "Cl2": {"Vzz_1e21_V_per_m2": 8.86, "asymmetry": 0.77, "Vzz_axis": "towards a neighbouring V", "isotope": "35Cl", "quadrupole_coupling_size_MHz": 17.5, "highest_NQR_line_MHz": 9.58}}}, "structure": {"cell": {"a": 6.653, "b": 7.699, "c": 8.585, "alpha": 87.04, "beta": 70.37, "gamma": 77.51}, "sites": [["V", "2i", 0.1058, 0.0668, 0.1738], ["C", "2i", 0.2333, 0.1492, 0.5859], ["C", "2i", 0.3832, 0.2459, 0.4764], ["C", "2i", 0.3751, 0.3119, 0.9076], ["C", "2i", 0.5077, 0.4172, 0.7917], ["O", "2i", 0.2939, 0.9917, 0.2483], ["N", "2i", 0.1158, 0.0703, 0.6749], ["N", "2i", 0.2667, 0.2285, -0.0006], ["H", "2i", 0.3115, 0.3881, 0.4963], ["H", "2i", 0.4129, 0.2067, 0.3488], ["H", "2i", 0.4028, 0.5125, 0.7381], ["H", "2i", 0.4165, 0.5103, 0.1457], ["H", "2i", 0.3629, 0.6699, 0.3036], ["H", "2i", 0.5383, 0.2157, 0.5001], ["Cl", "2i", 0.0727, 0.679, 0.6564], ["Cl", "2i", 0.2069, 0.8367, 0.967]], "relaxed_in": "r²SCAN+rVV10", "starting_structure": "a measured one from the Crystallography Open Database"}, "ground_state": {"method": "r²SCAN+rVV10", "program": "dft", "energy_above_hull_meV_per_atom": 262, "magnetic_order": "ferromagnetic", "kind_of_order_is_decided_in_this_method": false}, "notes_on_the_results": {"notes": ["By Löwdin's projections, Cl1's p orbital along the axis of Vzz holds 1.72 electrons, and the two across it 1.93 each on average; Cl2's p orbital along the axis of Vzz holds 1.75 electrons, and the two across it 1.90 each on average. These counts move charge from anions to cations, so they compare only between sites with like neighbours, and to about 0.03 electron. In our tests such counts followed large changes of a gradient, but not always those of about 10%.", "The remaining notes are on the crystal's structure and ground state.", "Its volume ends 8% smaller than in the measured structure from which it began. The calculation leaves out thermal and zero-point expansion.", "The magnetic order is undecided, since the lowest states are too close to rank with confidence."]}, "run_times": {"this_property": ["r²SCAN+rVV10 single point with electric field gradients (32 atoms, 96 k-points, spin-polarised): 46 s on 16 vCPUs (AMD EPYC).", "r²SCAN+rVV10 single point (32 atoms, 96 k-points, spin-polarised): 72 s on 16 vCPUs (AMD EPYC).", "Together these used 31 vCPU-minutes."]}}